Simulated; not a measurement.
{"formula": "Li6HO(PO4)", "space_group": "F-43m", "property": "effective masses", "method": {"name": "r²SCAN without spin–orbit coupling or phonons, as the bare bands' conductivity masses, averaged over each edge's carriers at 300 K", "program": "The DFT code and BoltzTraP2 26.3.1", "known_error": "We have no test on bands as narrow as its holes', whose masses depend strongly on the functional, and whose real carriers often hop as small polarons, while in our tests the electrons' masses of 12 semiconductors were 8% off HSE06's."}, "notes": ["The distance to the next band is the least at one k-point, among the states within 0.1 eV of the edge.", "Coordinates of k are in the reciprocal axes of the conventional cell.", "The remaining notes are on the crystal's structure and ground state.", "The gap in r²SCAN is typically 20 to 30% too narrow, by our tests."], "structure": {"cell": {"a": 8.152}, "sites": [["Li", "24f", 0.2339, 0, 0], ["H", "4c", 0.25, 0.25, 0.25], ["P", "4d", 0.75, 0.75, 0.75], ["O", "4a", 0, 0, 0], ["O", "16e", 0.6408, 0.6408, 0.6408]], "relaxed_in": "r²SCAN", "starting_structure": "a calculated one from the Open Quantum Materials Database"}, "values": {"electron_mass_mₑ": 1.2, "electron_density_of_states_mass_mₑ": 5.1, "effective_density_of_conduction_states_at_300_K_per_cm3": 2.9e+20, "conduction_bottom_at": "near k = (0.29, 0.29, 0.29)", "distance_to_the_next_conduction_band_eV": 0.67, "hole_mass_mₑ": 10, "hole_density_of_states_mass_mₑ": 13, "effective_density_of_valence_states_at_300_K_per_cm3": 1.2e+21, "valence_top_at": "X", "distance_to_the_next_valence_band_eV": 1.7}, "ground_state": {"method": "r²SCAN", "program": "dft", "energy_above_hull_meV_per_atom": 74, "magnetic_order": "none"}, "run_times": {"this_property": ["r²SCAN single point with band energies, 3 runs (13 atoms, 4×4×4 k-mesh): from 5 s (bands at 1 k-point) to 13 s (bands at 117 k-points) on 4 vCPUs (Intel Xeon), summing to 24 s.", "r²SCAN single point with band energies, 3 runs (13 atoms, 4×4×4 k-mesh): from 6 s (bands at 192 k-points) to 10 s (bands at 320 k-points) on 16 vCPUs (Intel Xeon), summing to 23 s.", "BoltzTraP2, band interpolation and Boltzmann transport (13 atoms, 2 bands, 289 irreducible k-points): 5 s on 4 vCPUs (AMD EPYC).", "Together these used 8.1 vCPU-minutes."]}}